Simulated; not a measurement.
{"formula": "KSb", "space_group": "P2_1/c", "property": "relaxed structure and ground state", "method": {"name": "rev-vdW-DF2", "program": "VASP 6.6.1", "in_general": "The crystal is relaxed with density functional theory in VASP, a plane-wave PAW code, using rev-vdW-DF2, a nonlocal van der Waals functional, with spin. DFT starts from a learned potential's guess (PET-MAD or PET-OMat) where that lies near the starting structure, and from the starting structure too where the guess goes far. A few collinear magnetic orders are tried wherever a moment survives, and the relaxation keeps the starting symmetry unless such an order lowers it. All this is at 0 K, for perfectly ordered crystals, without zero-point energy, spin–orbit coupling or a Hubbard U. VASP gives the energies, forces and stresses, and our own optimiser moves the atoms and the cell, with the stress corrected for the finite cutoff."}, "structure": {"cell": {"a": 7.168, "b": 6.966, "c": 13.371, "beta": 115.14}, "sites": [["K", "4e", 0.2216, 0.0999, 0.3307], ["K", "4e", 0.2401, 0.6668, 0.5338], ["Sb", "4e", 0.3153, 0.1667, 0.6203], ["Sb", "4e", 0.3196, 0.6002, 0.2879]], "relaxed_in": "rev-vdW-DF2", "starting_structure": "a measured one from the Crystallography Open Database", "before_relaxation": {"space_group": "P2_1/c", "cell": {"a": 7.156, "b": 6.917, "c": 13.355, "beta": 115.17}, "sites": [["K", "4e", 0.2189, 0.101, 0.3318], ["K", "4e", 0.2395, 0.6668, 0.5317], ["Sb", "4e", 0.3191, 0.1662, 0.6231], ["Sb", "4e", 0.3222, 0.6009, 0.2865]]}}, "values": {"volume_Å3_per_atom": 37.78, "density_g_per_cm3": 3.54, "formation_energy_eV_per_atom": -0.464, "band_gap_eV": 0.69, "least_direct_gap_eV": 0.72, "magnetic_order": "none"}, "measured": ["Measured at an unlisted temperature: a = 7.156 Å, b = 6.917 Å, c = 13.355 Å and β = 115.17° (Zeitschrift für Kristallographie 155, 307, 1981; COD 8103558). The relaxed volume is 1.0% larger. In the measured cell, the relaxed fractional coordinates put every atom within 0.04 Å of its measured place."], "notes_on_the_results": {"notes": ["Relaxed KSb: space group P2_1/c, 16 atoms in the primitive cell, 37.78 Å³ per atom, 3.54 g/cm³", "Neighbours: K1 has 6 Sb at 3.51 to 3.67 Å and 2 K at 3.86 and 4.02 Å [1 more Sb at 4.21 Å]. K2 has 6 Sb at 3.57 to 3.80 Å and 3 K (1 at 3.86, 1 at 3.93 and 1 at 4.02 Å) [1 more Sb at 4.36 Å]. Sb1 has 2 Sb at 2.87 and 2.90 Å (109° apart) and 6 K at 3.55 to 3.80 Å [1 more K at 4.36 Å]. Sb2 has 2 Sb at 2.87 and 2.90 Å (114° apart) and 6 K at 3.51 to 3.65 Å [1 more K at 4.21 Å].", "Formation energy: −0.464 eV per atom, from bcc K (space group Im-3m) and rhombohedral Sb (space group R-3m).", "Magnetism: no moments survive from a start with parallel spins.", "Band gap (rev-vdW-DF2): 0.69 eV, indirect, from a point near k = (0.13, 0, 0.3) to a point near k = (0.25, 0, −0.06). At their nearest, the two edges' k-points lie 0.17 Å⁻¹ apart. The least direct gap is 0.72 eV, at a point near k = (0.23, 0, −0.03). Here k is in the reciprocal axes of the conventional cell."]}, "run_times": {"this_calculation": ["VASP, rev-vdW-DF2 single point (16 atoms, 12 k-points, spin-polarised, light settings): 1.7 min on 32 vCPUs (Intel Xeon).", "The learned potential PET-OMat, finite-difference Hessian to precondition DFT's relaxation, 2 runs (16 atoms): 13 to 15 s each on 4 vCPUs (AMD EPYC).", "VASP, rev-vdW-DF2 relaxation, 2 runs (16 atoms): 9.7 min (36 k-points, 3 steps) and 12 min (18 k-points, 6 steps) on 32 vCPUs (AMD EPYC).", "VASP, rev-vdW-DF2 single point with band energies (16 atoms, 36 k-points, bands at 146 k-points): 21 min on 32 vCPUs (AMD EPYC).", "Together these used 24 vCPU-hours."]}}